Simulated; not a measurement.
{"formula": "FeTe", "space_group": "Aem2", "property": "relaxed structure and ground state", "method": {"name": "PBE0", "program": "dft", "in_general": "The crystal is relaxed with density functional theory in a plane-wave PAW code, using PBE0, a hybrid functional with a quarter of exact exchange, with spin. DFT starts from a learned potential's guess (PET-MAD or PET-OMat) where that lies near the starting structure, and from the starting structure too where the guess goes far. A few collinear magnetic orders are tried wherever a moment survives, and the relaxation keeps the starting symmetry unless such an order lowers it. All this is at 0 K, for perfectly ordered crystals, without zero-point energy, spin–orbit coupling, a Hubbard U or long-range dispersion forces. Here r²SCAN relaxes each crystal first and searches its magnetic orders. PBE0 then relaxes it again on a coarser k-mesh, and its energy is corrected to the usual mesh by the change that r²SCAN shows between the two. In HSE06, where we tested it, that leaves an error of about 2 meV per atom in an insulator, and up to 20 in a metal. Where both functionals give a crystal no moments and a gap of over 0.15 eV, and r²SCAN shows that the coarser mesh displaces its structure, that is corrected in the same way.", "caveats": ["Spin–orbit coupling, which is left out, may narrow this gap. In our tests on 257 tellurides, pooled over methods from PBE and r²SCAN to hybrids and G₀W₀, it took 0.2 eV off the gap in the median, and up to 0.6.", "Real crystals have extra Fe between the layers, as in Fe₁.₀₅Te. It is left out here."]}, "caution": "Some of these results are doubtful; see the notes after them.", "values": {"volume_Å3_per_atom": 30.22, "density_g_per_cm3": 5.04, "formation_energy_eV_per_atom": -0.358, "band_gap_eV": 2.75, "least_direct_gap_eV": 2.94, "magnetic_order": "antiferromagnetic", "net_spin_moment_μB_per_formula_unit": 0.0, "largest_atomic_spin_moment_μB": 3.43}, "structure": {"cell": {"a": 6.742, "b": 6.17, "c": 5.812}, "sites": [["Fe", "4a", 0, 0, 0], ["Te", "4c", 0.2452, 0.25, 0.2402]], "relaxed_in": "PBE0", "starting_structure": "a calculated one from the Materials Project", "before_relaxation": {"space_group": "P4/nmm", "origin_choice": 2, "cell": {"a": 3.656, "c": 6.515}, "sites": [["Fe", "2a", 0.75, 0.25, 0], ["Te", "2c", 0.25, 0.25, 0.2797]]}}, "notes_on_the_results": {"notes": ["Relaxed FeTe: space group Aem2, 4 atoms in the primitive cell, 30.22 Å³ per atom, 5.04 g/cm³", "The crystal began in space group P4/nmm with 4 atoms in the primitive cell, and lost some of that symmetry.", "Neighbours: Fe has 4 Te (2 at 2.66 and 2 at 2.72 Å) and 4 Fe (2 at 2.91 and 2 at 3.08 Å) [FeTe₄ tetrahedron, angles 104 to 117°]. Te has 4 Fe (2 at 2.66 and 2 at 2.72 Å).", "The strongest bonds, judged by their lengths, form layers, and the shortest contact between those is Te–Te at 4.50 Å.", "Formation energy: −0.358 eV per atom, from ferromagnetic bcc Fe (space group Im-3m) and trigonal Te (space group P3_121).", "Magnetism: antiferromagnetic, with no net moment. Spins are parallel out to 2.91 Å, and opposed in all of the Fe–Fe pairs at 3.08 Å and in all at 4.24 Å. The spins form alternating (120) layers, 2.8 Å apart. The moments within atomic spheres, whose radii are about 0.4 of each atom's shortest bond and so grow with it, are Fe ±3.43 μB. r²SCAN searched the magnetic orders from 22 collinear starts, and its best with opposed spins was then relaxed in PBE0, as were parallel spins. In PBE0 it lies 416 meV per Fe below them, give or take 40 on these k-meshes. Only one of the two has a gap, so they may differ in the state of their orbitals and not just in the coupling of their spins. So that difference isn't given as the energy between orders. In r²SCAN itself, the best order with opposed spins lies 181 meV per Fe below parallel spins. The parallel state has little or no gap there.", "The d or f electrons can settle in several states. Started from orbitals that a U had ordered, they end 8 meV per atom lower than from the usual start, before PBE0 moves any atom, and that state is given. The U itself isn't in the result.", "r²SCAN had relaxed the crystal to 26.70 Å³ per atom.", "In our tests HSE06 gave gaps of over 1 eV to several magnetic chalcogenides of V to Ni that may really be metals. So this one's gap may be false too, and its energy and structure are less sure than usual.", "Band gap (PBE0): 2.75 eV, indirect. The least direct gap is 2.94 eV. That is in the zone of the magnetic cell, which is twice as large as the crystal's primitive cell and folds its bands. Spin–orbit coupling, which is left out, may narrow this gap. In our tests on 257 tellurides, pooled over methods from PBE and r²SCAN to hybrids and G₀W₀, it took 0.2 eV off the gap in the median, and up to 0.6. On this structure r²SCAN's gap is 0.66 eV, and direct."], "on_the_method": {"caveats": ["In our tests HSE06 gave gaps of over 1 eV to several magnetic chalcogenides of V to Ni that may really be metals. So this one's gap may be false too, and its energy and structure are less sure than usual.", "Its layers, chains or molecules are all but unbound in this functional, so its volume probably depends on where the relaxation stopped."]}}, "run_times": {"this_calculation": ["r²SCAN single point, 29 runs: from 6 s (4 atoms, 72 k-points, spin-polarised) to 21 s (8 atoms, 160 k-points, spin-polarised) on 4 vCPUs, summing to 6.3 min.", "r²SCAN single point, 3 runs (spin-polarised): from 12 s (8 atoms, 250 k-points, light settings) to 23 s (4 atoms, 2,000 k-points) on 16 vCPUs, summing to 55 s.", "r²SCAN relaxation, 3 runs (4 atoms): from 12 s (392 k-points, 6 steps) to 26 s (432 k-points, spin-polarised, 9 steps) on 4 vCPUs (Intel Xeon), summing to 51 s.", "r²SCAN relaxation, 14 runs (spin-polarised): from 6 s (8 atoms, 200 k-points, 2 steps) to 78 s (16 atoms, 108 k-points, 11 steps) on 16 vCPUs, summing to 5.6 min.", "r²SCAN single point, 3 runs (spin-polarised, light settings): from 17 s (4 atoms, 288 k-points) to 46 s (8 atoms, 200 k-points) on 4 vCPUs (Intel Xeon), summing to 81 s.", "PBE0 single point, 2 runs (8 atoms, spin-polarised): 36 s (32 k-points) and 81 s (64 k-points) on 16 vCPUs.", "PBEsol+U single point, 7 runs (spin-polarised): from 3 s to 11 s (both of those: 8 atoms, 16 k-points) on 4 vCPUs (AMD EPYC), summing to 51 s.", "PBEsol+U search for the lowest filling of the orbitals, 2 runs (spin-polarised, light settings): 25 s (4 atoms, 32 k-points) and 31 s (8 atoms, 16 k-points) on 4 vCPUs (AMD EPYC).", "PBE0 single point, 3 runs (spin-polarised): from 48 s (4 atoms, 128 k-points) to 5.1 min (8 atoms, 64 k-points) on 16 vCPUs (AMD EPYC), summing to 7.3 min.", "PBEsol+U single point (4 atoms, 32 k-points, spin-polarised): 3 s on 4 vCPUs (AMD EPYC).", "PBE0 relaxation, 3 runs (spin-polarised): from 5.8 min (4 atoms, 72 k-points, 8 steps) to 67 min (8 atoms, 64 k-points, 12 steps) on 16 vCPUs (AMD EPYC), summing to 83 min.", "r²SCAN single point with band energies (8 atoms, 160 k-points, bands at 109 k-points, spin-polarised): 25 s on 16 vCPUs (AMD EPYC).", "r²SCAN single point with band energies (8 atoms, 160 k-points, bands at 18 k-points, spin-polarised): 29 s on 4 vCPUs (AMD EPYC).", "PBE0 single point with band energies (8 atoms, 32 k-points, bands at 5 k-points, spin-polarised): 46 s on 16 vCPUs (AMD EPYC).", "Together these used 27 vCPU-hours."]}}